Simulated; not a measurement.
{"fragment": "NiCl2", "formula": "NiCl2", "covered_by": "Ni*, 21 in the cell, or 22.4 a nm²", "face": "NiAl(110)", "about": "Part of a network of reactions for the thermal atomic layer deposition of NiAl on itself. The slab was cut from the crystal at rev-vdW-DF2's lattice (a = 2.881 Å), and is 6.2 Å thick, with its lowest 50% of atoms held and Al and Ni outermost. In rev-vdW-DF2 it had the lowest surface energy of 8 endings of 5 low-index faces that aren't polar, each in its smallest cell, at chemical potentials midway between those of the film's equilibria with its two neighbouring solids. In rev-vdW-DF2's tests of this slab with Cl, CO and an adatom, a finer k-mesh than the energies' moved an energy of adsorption by up to 0.02 eV (1.2%), a wider cell (where the site was the same) by 0.01 eV (1.1%), and more held layers by 0.04 eV (2.9%), where the percentages are of those energies' mean size.", "method": "Plane-wave PAW DFT in our DFT code. rev-vdW-DF2 made the structures and vibrations, from starts that learned potentials proposed, and r²SCAN+rVV10, optB88-vdW and RPBE are single points on those structures. optB88-vdW is close kin to rev-vdW-DF2, so their agreement shows little. RPBE has no dispersion, so it binds large fragments too weakly, to the slab and to each other. A star marks what is adsorbed. Energies are electronic, with no zero-point energy unless they say so. PET-MAD ran with D3 dispersion. The slab is Al32Ni32, with its lowest 32 atoms held, in a cell of 0.94 nm² by 25 Å, with a dipole correction. Its k-mesh is 2×2 shifted for structures and 3×3 for energies, which are extrapolated from a Gaussian smearing of 0.2 eV. Each energy had a search for lower electronic states. rev-vdW-DF2's also tested for a magnet, and the other methods have spin only where it found one. In a bond or a structure the slab's atoms are marked (s) and the layer's (l), and z is from the slab's highest atom under the layer alone. Atoms count as bonded within 1.22 times the sum of their covalent radii plus 0.1 Å, and hollows of different stacking aren't told apart. Wavenumbers are with the slab held still, so by the reduced mass the stretch of a bond to one of its atoms is too low, by up to about half where that atom is much the lighter. The layer is held still too, so the stretch of a heavy atom's bond to one of its light atoms can be several times too low. The layer serves as the surface. Its atoms stay near their places in the lowest arrangement found in which all touch the slab, and none of the slab's moves by over about 1.8 Å. Each energy is taken against that layer alone. Whatever the equation names is added to the whole layer. Whether such a layer would form, or last at a process's temperature, isn't tested here.", "the_layer_alone_in_rev-vdW-DF2": {"copies_by_their_bonds": {"Ni to 1 Al and 1 Ni": 8, "Ni to 2 Al and 1 Ni": 6, "Ni to 1 Al": 4, "Ni to 2 Al and 2 Ni": 2, "Ni to 1 Ni": 1}, "contacts_of_bonding_length_between_copies": {"Ni–Ni": 63}}, "known_errors": ["Against 9 binding energies of H, O and small molecules on Ru, Rh and Ir, derived from measurements, the mean absolute error was 0.33 eV (29% of the mean size) in rev-vdW-DF2, 0.49 (43%) in r²SCAN+rVV10, 0.33 (29%) in optB88-vdW and 0.29 (25%) in RPBE. In rev-vdW-DF2, all of them were too strong. RPBE's error is mostly that of NH₃ and two alkanes, which it binds too weakly or not at all. In rev-vdW-DF2, 7 differences between them of over 0.2 eV (0.61 on average) were 25% off, and 100% had the right sign. So rev-vdW-DF2 missed our pass mark (0.2 eV and 25%, with differences under 50% off and 85% right in sign). Trends between faces are barely tested. No measured case had a halogen, a precursor or a large ligand, or was on Mo or a compound.", "In all 26 whole reactions that were checked against tabulated enthalpies (of metal halides, carbonyls and RuO₄), all four methods put the way from the gaseous precursor to the film too far uphill, by a mean 1.6 to 1.9 eV a molecule (47% to 57% of the mean size). Their spread doesn't show this error, and how it's shared among the steps is unknown.", "That check is of clean faces. Among spectators only two values were checked, water's binding among O on Ru and CO's barrier to burning among O on Rh (with 0.44 of a layer, against the measured 0.5), and the mean absolute error was 0.18 eV (20% of the mean size) in rev-vdW-DF2, 0.33 (37%) in r²SCAN+rVV10, 0.18 (21%) in optB88-vdW and 0.27 (30%) in RPBE. These are too few for a pass.", "A lower arrangement may exist. A fragment that is no step's reactant has seldom had such a start.", "Of 161 random states and tops on covered faces, a search twice as long from another seed found one lower by over 0.1 eV for 29 (18%), by 1.12 eV at most, and only a higher one for 25. It found one for 1 of the 2 that had none.", "In 14 random cases with no spin in the narrower cells, VASP's r²SCAN+rVV10 gave the saddles' heights over their two ends within 0.008 eV of this program's on average (1.0% of their mean size), and 0.04 eV at worst."], "search": "The learned potential PET-MAD relaxed 112 starts, and then 64 changes to the lowest. The starts brought the free molecule down onto the layer, and as that could bond its centre to the surface, 48 more were docked. Another learned potential relaxed the lowest again, with more starts. DFT relaxed 5 of the proposed structures.", "reaction": "NiCl2(g) → NiCl2*", "its_energy_eV": {"covered": {"rev-vdW-DF2": -3.99, "r²SCAN+rVV10": -3.97, "optB88-vdW": -4.17, "RPBE": -3.62, "range": "0.55 eV, 14% of their mean size (0.20 eV without RPBE)", "signs": "agree"}, "clean": {"rev-vdW-DF2": -3.1, "r²SCAN+rVV10": -2.76, "optB88-vdW": -3.09, "RPBE": -2.0}}, "rise_from_the_clean_face_eV": {"rev-vdW-DF2": -0.9, "r²SCAN+rVV10": -1.21, "optB88-vdW": -1.08, "RPBE": -1.62, "range": "0.72 eV, 60% of their mean size (0.31 eV without RPBE)", "signs": "agree"}, "in_rev-vdW-DF2": {"bonded": "Ni to 7 Ni; Cl to 1 Ni; Cl to 2 Ni", "bonded_on_the_clean_face": "Ni to 2 Al and 2 Ni; Cl to 1 Al (×2)", "bonds_to_the_slab_Å": {"Ni1–Ni(l)": [2.4, 2.49, 2.5, 2.58, 2.63, 2.69, 2.74], "Cl2–Ni(l)": [2.18], "Cl3–Ni(l)": [2.23, 2.26]}, "own_bonds_Å": {"Ni1–Cl2": 2.22, "Ni1–Cl3": 2.31}, "bader_charge_e": -0.6, "bader_charges_e": {"Ni1": 0.33, "Cl2": -0.47, "Cl3": -0.46}, "work_function_eV": {"the_layer_alone": 5.3, "with_it": 5.36}, "moment_of_the_cell_μB": {"the_layer_alone": 1.29, "with_it": 8.04}, "wavenumbers_cm-1": "44 70 102 137 147 171 208 249 291", "structure_Å": "Ni1 0.00 0.00 3.55; Cl2 -0.91 1.70 4.65; Cl3 1.03 -1.60 4.85; Ni(l) -2.03 -1.02 2.50; Ni(l) -0.10 1.58 1.63; Ni(l) -0.30 -2.56 3.34; Ni(l) 1.90 0.38 1.68; Ni(l) 2.08 -1.65 2.85; Ni(l) -2.11 1.40 2.85; Ni(l) 0.04 -1.15 1.44"}, "doubts": ["Some of these results are doubtful; see the notes after them."], "notes_on_the_results": {"doubts": ["NiCl2* moves an atom of the slab or the layer by 1.52 Å, so it doesn't simply lie on the face as that was cut.", "NiCl2* has a moment in r²SCAN+rVV10 that differs from rev-vdW-DF2's by over 2 μB, so that energy may include the slab's own magnetism.", "In rev-vdW-DF2 1 of 5 starts of NiCl2* didn't stay as they were. The lowest of those became NiCl* + Cl*, 0.00 eV below the given state, which may be short-lived.", "The layer alone has a moment in r²SCAN+rVV10 and RPBE that differs from rev-vdW-DF2's by over 2 μB, so that energy may include the slab's own magnetism.", "The layer alone had the program's warning on its electronic state: unconfirmed state."]}, "run_times": ["a search for a fragment's layers with the learned potential PET-MAD (86 atoms): 1,406 s on 16 vCPUs (AMD EPYC).", "anneals by molecular dynamics, and relaxations with a learned potential, and not DFT (85 atoms): 86 s on one shared H100.", "relaxations with a learned potential, and not DFT, 2 runs (85 to 88 atoms): 1 to 21 s each on one shared H100.", "rev-vdW-DF2 relaxation of a slab in our DFT code, 10 runs (85 to 88 atoms): 115 to 671 s each on 16 vCPUs (AMD EPYC, Intel Xeon).", "rev-vdW-DF2 single point on a slab in our DFT code, with a search for lower electronic states, 4 runs (85 to 88 atoms): 182 to 751 s each on 16 vCPUs (AMD EPYC, Intel Xeon).", "a search for a fragment's poses with the learned potential PET-MAD (88 atoms): 1,049 s on 16 vCPUs (Intel Xeon).", "r²SCAN+rVV10 single point on a slab in our DFT code, with a search for lower electronic states, 2 runs (85 to 88 atoms): 458 to 1,963 s each on 16 vCPUs (AMD EPYC, Intel Xeon).", "optB88-vdW single point on a slab in our DFT code, with a search for lower electronic states, 2 runs (85 to 88 atoms): 288 to 643 s each on 16 vCPUs (AMD EPYC).", "RPBE single point on a slab in our DFT code, with a search for lower electronic states, 2 runs (85 to 88 atoms): 164 to 316 s each on 16 vCPUs (AMD EPYC).", "rev-vdW-DF2 force constants of an adsorbate by finite differences in our DFT code (88 atoms): 515 s on 16 vCPUs (Intel Xeon)."]}